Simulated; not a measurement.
{"series": "Loss of AsH3 from Hf(AsH3)Z4 as a neutral molecule, in the gas", "what_changes": "the ligand Z, which stays", "about": "These values are gathered from the members' own records, and the series may have further members that aren't given here. A pair of members is compared in the methods that have both. The methods disagree on it if two put it in opposite orders, each by more than any stated margin, and it's otherwise too close to tell if one is within that margin. Signs are counted likewise. A percentage is null where the mean size is within the margin. Agreement between methods doesn't show that they're right.", "quantities": [{"quantity": "the reaction's enthalpy at 298 K, in kJ/mol", "methods_and_checks": ["Single points, in Gaussian bases, on PBE0-D3(BJ) structures, with shared vibrational and spin–orbit terms. CCSD(T) is in a triple-zeta basis, with MP2's correction to quadruple zeta. A member may never have been made. The check that follows covers only the members that are marked as within it. On 25 measured binding enthalpies of neutral ligands (mostly CO on transition metals, and amines and ethers on group 13), ωB97M-V is off by a mean of 13 kJ/mol (12%), and misses the marks that were set beforehand."], "members": [{"member": "HfF4(AsH3) (Z = F)", "ωB97M-V": 30.3, "PBE0-D3(BJ)": 29.9, "r²SCAN-D4": 29.0, "ωB97M(2)": 33.6, "CCSD(T)": 29.9}, {"member": "HfCl4(AsH3) (Z = Cl)", "ωB97M-V": 27.9, "PBE0-D3(BJ)": 31.9, "r²SCAN-D4": 24.5, "ωB97M(2)": 31.5, "CCSD(T)": 27.4}, {"member": "Hf(NMe2)4(AsH3) (Z = NMe2, dimethylamido)", "note": "In the lowest form found, AsH3 is only loosely held, over 1.3 times the sum of the covalent radii from the centre.", "ωB97M-V": 14.8, "PBE0-D3(BJ)": 15.7, "r²SCAN-D4": 11.1, "ωB97M(2)": 13.4, "CCSD(T)": 15.1}, {"member": "Hf(OMe)4(AsH3) (Z = OMe, methoxo)", "ωB97M-V": 11.2, "PBE0-D3(BJ)": 11.3, "r²SCAN-D4": 9.8, "ωB97M(2)": 10.4, "CCSD(T)": 10.5}], "agreement": {"margin": 4.0, "all methods": {"on_each_member's_sign": {"agree": 4, "disagree": 0}, "on_each_pair's_order": {"agree": 4, "disagree": 0, "too_close_to_tell": 2}}, "PBE0-D3(BJ) against ωB97M-V": {"on_each_member's_sign": {"agree": 4, "disagree": 0}, "on_each_pair's_order": {"agree": 4, "disagree": 0, "too_close_to_tell": 2}, "mean_difference": 1.15, "mean_absolute_difference_as_percent_of_the_mean_size": 6.4, "mean_absolute_difference_in_changes_between_members_as_percent_of_their_mean_size": 19.9}, "r²SCAN-D4 against ωB97M-V": {"on_each_member's_sign": {"agree": 4, "disagree": 0}, "on_each_pair's_order": {"agree": 4, "disagree": 0, "too_close_to_tell": 2}, "mean_difference": -2.45, "mean_absolute_difference_as_percent_of_the_mean_size": 11.6, "mean_absolute_difference_in_changes_between_members_as_percent_of_their_mean_size": 13.1}, "ωB97M(2) against ωB97M-V": {"on_each_member's_sign": {"agree": 4, "disagree": 0}, "on_each_pair's_order": {"agree": 4, "disagree": 0, "too_close_to_tell": 2}, "mean_difference": 1.18, "mean_absolute_difference_as_percent_of_the_mean_size": 10.8, "mean_absolute_difference_in_changes_between_members_as_percent_of_their_mean_size": 27.1}, "CCSD(T) against ωB97M-V": {"on_each_member's_sign": {"agree": 4, "disagree": 0}, "on_each_pair's_order": {"agree": 4, "disagree": 0, "too_close_to_tell": 2}, "mean_difference": -0.325, "mean_absolute_difference_as_percent_of_the_mean_size": 2.3, "mean_absolute_difference_in_changes_between_members_as_percent_of_their_mean_size": 4.4}}}, {"quantity": "the length of the bond that breaks, in Å", "methods_and_checks": ["Relaxed in PBE0-D3(BJ), in the DFT code. On 33 measured gas-phase bond lengths, PBE0-D3(BJ) is off by a mean of 0.009 Å (0.5%), and passes the marks that were set beforehand."], "members": [{"member": "HfF4(AsH3) (Z = F)", "PBE0-D3(BJ)": 3.067}, {"member": "HfCl4(AsH3) (Z = Cl)", "PBE0-D3(BJ)": 2.972}, {"member": "Hf(OMe)4(AsH3) (Z = OMe, methoxo)", "PBE0-D3(BJ)": 3.603}]}]}